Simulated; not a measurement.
{"formula": "SrHfS3", "space_group": "Pnma", "property": "point defect", "of": {"defect": "Sr on Hf's site"}, "method": {"name": "r²SCAN supercell at one k-point, searched from several starting structures in PBEsol, corrected for its size, and set against HSE06's band edges", "program": "VASP 6.6.1, with our DFT code for the band edges and the permittivity, and pydefect 0.10.1 for the correction", "known_error": "This sort of defect wasn't checked systematically, but donors' levels deeper than 0.1 eV were 0.4 eV from measured ones on average, and anion vacancies' 0.6 eV; formation energies were 0.5 eV off for Schottky and Frenkel pairs, nearly all in halides, and a like calculation of neutral oxygen vacancies was 0.8 eV off."}, "notes": ["Charges from 0 to −2 were calculated, in a supercell of 60 atoms whose images lie 9.8 Å apart. There, at one mean-value k-point, away from Γ, VASP relaxed ten defect structures with PBEsol, and then, with r²SCAN, the best at each charge that the defect held. A relaxation stops, often at its first step in the second functional, once it is predicted to gain under 4 meV more in the first or 8 meV in the second, and that gain is counted. One that runs out of steps may have up to 50 meV left. The size correction (after Kumagai and Oba) uses a static permittivity of 36 to 40 by axis.", "This Sr has no valence electron left to give once the defect's charge is −2, so at 0 the further holes are on the host's atoms. Only the nearest neighbours are listed, so longer bonds may be left out.", "The remaining notes are on the crystal's structure and ground state.", "The gap in r²SCAN is typically 20 to 30% too narrow, by our tests.", "With spin–orbit coupling a gap in r²SCAN is usually too narrow, so it needn't be nearer the real one than the gap without."], "caution": "Some of these results are doubtful; see the notes after them.", "structure": {"cell": {"a": 7.088, "b": 9.746, "c": 6.741}, "sites": [["Sr", "4c", 0.0768, 0.25, 0.4768], ["Hf", "4a", 0, 0, 0], ["S", "4c", 0.4823, 0.25, 0.5941], ["S", "8d", 0.1981, 0.548, 0.694]], "relaxed_in": "r²SCAN", "starting_structure": "a calculated one from the Materials Project"}, "values": {"host_band_gap_eV": 2.32, "stable_charges": [0, -2], "further_charges_may_be_stable": true, "transition_levels": [{"charges": "0/-2", "above_valence_band_eV": 0.88, "below_conduction_band_eV": 1.44}], "formation_energy_with_fermi_level_at_valence_band_top_eV": {"0": 2.22, "-2": 3.98}, "formation_energy_with_fermi_level_in_mid_gap_eV": 1.66, "growth_for_these_energies": {"favours_the_defect": "most", "chemical_potentials_from_elements_at_0_K_eV": {"Sr": -4.93, "Hf": -5.52}, "in_equilibrium_with": ["elemental S", "solid SrS from the Materials Project"]}, "opposite_growth": {"chemical_potentials_from_elements_at_0_K_eV": {"Sr": -2.89, "Hf": -1.44}, "in_equilibrium_with": ["solid SrHf₃S₆ from our own calculations"], "adds_to_formation_energy_eV": 2.04}}, "ground_state": {"method": "r²SCAN", "program": "our DFT code", "energy_above_hull_meV_per_atom": 7, "magnetic_order": "none"}, "notes_on_the_results": {"notes": ["Aligned by the mean electrostatic potential, HSE06's valence-band top lies 0.35 eV below r²SCAN's, and its conduction-band bottom 0.14 eV above r²SCAN's, whose gap is 1.83 eV with the supercell's settings. These values leave out spin–orbit coupling, which narrows the ground state's gap by 0.11 eV. Unless it is said below, a deep level stays put while those edges move, so its depth changes by that edge's shift.", "The level (0/−2) takes more than one electron at once (negative U), and there the charge −1 lies 0.26 eV higher with its hole self-trapped (and its self-interaction taken out).", "At a charge of −2, it has 6 S at 2.78 Å, where Hf had 6 S at 2.52 to 2.55 Å. At a charge of 0, it has 6 S at 2.75 to 3.09 Å, where Hf had 6 S at 2.52 to 2.55 Å, and lies 0.4 Å off the site, and one S atom has moved 1.2 Å away from the defect's site, and two S have formed a bond of 2.08 Å.", "The following capture's numbers are only for information, and aren't settled, since one of its two states is never stable. At a charge of −1 the defect can capture an electron from the conduction-band bottom, which frees 1.71 eV. The atoms then move, by 5.5 amu^½ Å in mass-weighted distance, and give 0.88 eV to phonons, so the emission peaks at 0.82 eV. Of that relaxation, 0.18 eV is the correction for the cell's size, mostly for the ions' polarisation beyond it. The motion and its forces are only those within the cell. By the forces that set off that motion, the phonons' mean energy is 27 meV, and so the Huang–Rhys factor is 33. That makes the band 0.36 eV wide at half its height in the cold, and 0.53 eV at 300 K. The two states' parabolas cross 0.19 eV up, which is the classical barrier to capture without light. Any error in HSE06's gap passes into these energies. This capture is at the level (−1/−2), 0.62 eV above the valence-band top and 1.71 eV below the conduction-band bottom. That isn't among the levels above, since the state at a charge of −1 misses being stable by 0.26 eV where it comes nearest. In that state the hole traps itself. It is shared by two S, which close from 3.44 to 2.90 Å and hold 38% and 36% of its orbital.", "No run was made at a positive charge, since the search stops where PBEsol shows no level of the defect's own for more holes, so such a state isn't ruled out.", "With the Fermi level at the valence-band top, the formation energy is 3.37 eV at a charge of −1. By these runs that charge is never stable.", "With the Fermi level less than 0.33 eV below the conduction-band bottom its energy is below zero, so it would form until it had pushed the Fermi level back.", "The remaining notes are on the crystal's structure and ground state.", "The crystal lies 7 meV per atom above another structure of this formula, one from OQMD in space group Pnma too but with its atoms arranged differently."]}, "run_times": {"this_property": ["Our DFT code, r²SCAN single point (20 atoms, 24 k-points): 33 s on 4 vCPUs (AMD EPYC).", "Our DFT code, HSE06 single point with band energies (20 atoms, 24 k-points, bands at 5 k-points): 4.3 min on 16 vCPUs (AMD EPYC).", "Our DFT code, r²SCAN single point with band energies (20 atoms, 54 k-points, bands at 4 k-points): 37 s on 4 vCPUs (AMD EPYC).", "Our DFT code, r²SCAN DFPT Γ-point phonons, permittivity and Born charges with their ground state (20 atoms, 36 k-points, further k-points of its own for the field's response): 3.1 min on 16 vCPUs (AMD EPYC).", "pydefect, finite-size charge corrections, 14 runs: 2 to 4 s each on 4 vCPUs (AMD EPYC), summing to 36 s.", "Its runs, timed or not, include those on the perfect crystal, and any on an element, but not those behind its hull of competing phases."]}}